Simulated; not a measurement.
{"formula": "Ag3In(AsO4)2", "space_group": "C2/m", "property": "refractive index and optical absorption", "method": {"name": "r²SCAN by independent particles, moved to HSE06's gap, without excitons, local fields, phonons or spin–orbit coupling", "program": "dft", "known_error": "In our tests on 54 crystals with direct gaps over 1.2 eV, it missed the refractive index measured below the gap by 3% on average, while Abbe numbers were about a quarter too high, and absorption near the edge was often only half the measured."}, "notes": ["The onsets share the error of HSE06's gap. In our tests on 80 compounds of Cu or Ag, HSE06 missed the measured gap by 0.35 eV on average, and was usually too narrow.", "The remaining notes are on the crystal's structure and ground state.", "r²SCAN puts Cu's and Ag's filled d levels too high, so such a compound's gap is typically 0.8 to 1.5 eV too narrow, and can close."], "caution": "Some of these results are doubtful; see the notes after them.", "structure": {"cell": {"a": 9.048, "b": 5.743, "c": 7.259, "beta": 92.7}, "sites": [["Ag", "2a", 0, 0, 0], ["Ag", "4i", 0.3215, 0, 0.8123], ["In", "2c", 0, 0, 0.5], ["As", "4i", 0.3443, 0, 0.2963], ["O", "4i", 0.2388, 0, 0.4816], ["O", "4i", 0.2386, 0, 0.1002], ["O", "8j", 0.0391, 0.2657, 0.7072]], "relaxed_in": "r²SCAN", "starting_structure": "a calculated one, made by putting other elements into a structure from the Materials Project or the Crystallography Open Database and relaxing it with the learned potential PET-OMat"}, "values": {"refractive_index_at_long_wavelengths": 1.96, "electronic_permittivity": 3.84, "refractive_index_at_589_nm": 2.02, "refractive_index_at_589_nm_by_polarisation": {"along b": 1.99, "at 25° from a": 2.02, "at 23° from c": 2.05}, "birefringence_at_long_wavelengths": 0.048, "birefringence_at_589_nm": 0.062, "abbe_number": null, "onset_of_direct_absorption_at_1_per_μm_eV": 2.98, "onset_above_band_gap_eV": 0.96, "onset_of_direct_absorption_at_10_per_μm_eV": 4.58, "direct_absorption_at_589_nm_per_μm": 0, "efficiency_of_an_ideal_solar_cell_0.5_μm_thick_by_direct_absorption_percent": 6.3}, "ground_state": {"method": "r²SCAN", "program": "dft", "energy_above_hull_meV_per_atom": 10, "magnetic_order": "none"}, "notes_on_the_results": {"notes": ["Every transition is moved up by 1.20 eV, which makes the least direct gap 2.23 eV, as in HSE06. The band gap in HSE06 is 2.03 eV, and without phonons nothing is absorbed between the two.", "The transition across r²SCAN's least direct gap, at Γ, is forbidden or nearly so: its Kane energy 2|p|²/m is under 0.01 eV. The first transition at that point whose mean Kane energy is 1 eV or more lies 2.57 eV higher.", "Direct absorption that is under 1 per μm, but can still matter in a thick piece, begins at the least direct gap of 2.23 eV.", "Some polarisation reaches 1 per μm at 2.72 eV, and at 3.07 eV all of them do, a spread of 0.35 eV. The first polarisation lies at 5° from c and the last along b, 90° apart.", "The mean index rises by 0.0554 from 656 to 486 nm, for an Abbe number of 18.4, which doesn't count, since the crystal absorbs at or near those wavelengths.", "Sunlight (AM1.5G) offers 14.0 mA/cm² above the band gap of 2.03 eV, of which a film 500 nm thick on a mirror, with no reflection at its front, absorbs 4.1 by direct transitions. With only the radiative loss of a perfect absorber with that gap, a film's efficiency would be 6.3%. That is as uncertain as the absorption near the edge.", "The shift exceeds the gap that it corrects, so the strength of the absorption near the edge is uncertain."]}, "run_times": {"this_property": ["HSE06 single point with band energies (14 atoms, 75 k-points, bands at 6 k-points): 47 s on 16 vCPUs (AMD EPYC).", "r²SCAN single point with independent-particle optics, 2 runs (14 atoms, 180 k-points): 24 s (1 k-point for the optics, 19 empty bands) and 7.2 min (42 empty bands) on 4 vCPUs (AMD EPYC).", "Together these used 43 vCPU-minutes."]}}